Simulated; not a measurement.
{"formula": "Rb4US5", "space_group": "I4/m", "property": "effective masses", "method": {"name": "r²SCAN+rVV10 without spin–orbit coupling or phonons, as the bare bands' conductivity masses, averaged over each edge's carriers at 300 K", "program": "The DFT code and BoltzTraP2 26.3.1"}, "notes": ["A carrier's mass is the harmonic mean over directions.", "The distance to the next band is the least at one k-point, among the states within 0.1 eV of the edge.", "A density-of-states mass gives the effective density of states at 300 K, and can lie under the conductivity mass where a band isn't parabolic.", "Values are capped at 50 mₑ. A heavier mass is only rough, and the interpolation's noise can make it far too light.", "In reality an actinide's 5f bands are much changed by spin–orbit coupling and by correlation, which are left out, so the figures for any edge that is made of them are only a rough guide.", "Coordinates of k are in the reciprocal axes of the conventional cell.", "The remaining notes are on the crystal's structure and ground state.", "With spin–orbit coupling a gap in r²SCAN+rVV10 is usually too narrow, so it needn't be nearer the real one than the gap without."], "caution": "Some of these results are doubtful; see the notes after them.", "values": {"electron_mass_mₑ": "over 50", "electron_masses_by_direction_mₑ": {"in the ab plane": "over 50", "along c": 38}, "electron_density_of_states_mass_mₑ": 27, "effective_density_of_conduction_states_at_300_K_per_cm3": 3.5e+21, "conduction_bottom_at": "zone-boundary point k = (0.5, 0, 0.5)", "distance_to_the_next_conduction_band_eV": 0.07, "hole_mass_mₑ": 13, "hole_masses_by_direction_mₑ": {"in the ab plane": "over 50", "along c": 4.5}, "hole_density_of_states_mass_mₑ": 11, "effective_density_of_valence_states_at_300_K_per_cm3": 8.8e+20, "valence_top_at": "zone-boundary point k = (1, 0, 0)", "distance_to_the_next_valence_band_eV": 0.45}, "structure": {"cell": {"a": 12.161, "c": 5.176}, "sites": [["Rb", "8h", 0.2532, 0.3996, 0], ["U", "2a", 0, 0, 0], ["S", "2b", 0, 0, 0.5], ["S", "8h", -0.077, 0.8061, 0]], "relaxed_in": "r²SCAN+rVV10", "starting_structure": "a calculated one, made by putting other elements into a structure from the Materials Project or the Crystallography Open Database and relaxing it with the learned potential PET-OMat"}, "ground_state": {"method": "r²SCAN+rVV10", "program": "dft", "energy_above_hull_meV_per_atom": 44, "magnetic_order": "none"}, "notes_on_the_results": {"notes": ["Electrons, whose edge lies at the zone-boundary point k = (0.5, 0, 0.5): 25000 mₑ in the ab plane and 38.0 along c, with a harmonic mean of 110. Their density-of-states mass, with all bands and valleys, is 26.9 mₑ. At the edge's own wavevector, the next band lies 0.08 eV higher. Among the states within 0.1 eV of the edge, that vertical distance falls to about 0.07 eV.", "Holes, whose edge lies at the zone-boundary point k = (1, 0, 0): 120 mₑ in the ab plane and 4.49 along c, with a harmonic mean of 12.5. Their density-of-states mass, with all bands and valleys, is 10.8 mₑ. At the edge's own wavevector, the next band lies 0.84 eV lower. Among the states within 0.1 eV of the edge, that vertical distance falls to about 0.45 eV.", "The remaining notes are on the crystal's structure and ground state.", "The crystal's relaxation moved far from the starting structure.", "At its size, the gap in r²SCAN+rVV10 is typically 20 to 40% too narrow, by our tests, and can be under half the real one."], "on_the_method": {"known_error": "We have no test on bands as narrow as its electrons' and holes', whose masses depend strongly on the functional, and whose real carriers often hop as small polarons."}}, "run_times": {"this_property": ["r²SCAN+rVV10 single point with band energies (10 atoms, 24 k-points, bands at 28 k-points): 17 s on 4 vCPUs (Intel Xeon).", "r²SCAN+rVV10 single point with band energies, 4 runs (10 atoms, 24 k-points): from 7 s (bands at 218 k-points) to 12 s (bands at 320 k-points) on 16 vCPUs (AMD EPYC), summing to 38 s.", "BoltzTraP2, band interpolation and Boltzmann transport (10 atoms, 7 bands, 366 irreducible k-points): 3 s on 4 vCPUs (AMD EPYC).", "Together these used 11 vCPU-minutes."]}}